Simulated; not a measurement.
{"formula": "K2MnSnBr6", "space_group": "R-3", "property": "magnetic ground state among collinear orders", "method": {"name": "r²SCAN+U+rVV10 (U = 1.7 eV on Mn)", "program": "dft", "known_error": "On oxides and halides with a U in our tests, it told rightly whether a magnet has a net moment or is an antiferromagnet in 158 of 184, missed measured ordered moments by 0.3 μB on average, and gave an order to 10 of 11 that really have none. Its competing phases and elements may have used any of our builds. Put on one zero, their energies agreed within 0.13 meV per atom in nine of ten, but about one magnetic run in fifty ended in another state."}, "notes": ["The moments are spins alone, and a site's is that within a sphere whose radius is about 0.4 of its atom's shortest bond.", "The values with spin–orbit coupling rest on a further run, with no atom moved and the spins started along c. All the others leave it out.", "In our tests on five chlorides and bromides, the gap in r²SCAN with a U was up to 1.5 eV too narrow."], "caution": "Some of these results are doubtful; see the notes after them.", "values": {"magnetic_order": "antiferromagnetic", "kind_of_order_is_decided_in_this_method": true, "net_moment_μB_per_formula_unit": 0.0, "site_moments_μB": {"Mn": [4.54, -4.54]}, "with_spin_orbit": {"sizes_of_spin_moments_μB": {"Mn": 4.54}}, "without_it_on_the_same_k_points": {"sizes_of_spin_moments_μB": {"Mn": 4.54}}, "list_of_orders": [{"order": "the ground state's order (spins opposed in 1/3 of the Mn–Mn pairs at 7.61 Å)", "energy_meV_per_magnetic_atom": -4.0}, {"order": "spins opposed in all of the Mn–Mn pairs at 7.61 Å", "energy_meV_per_magnetic_atom": -3.6}, {"order": "spins opposed in 2/3 of the Mn–Mn pairs at 7.61 Å", "energy_meV_per_magnetic_atom": -0.9}, {"order": "parallel spins", "energy_meV_per_magnetic_atom": 0}]}, "structure": {"cell": {"a": 7.815, "c": 18.385}, "sites": [["K", "6c", 0, 0, 0.2307], ["Mn", "3a", 0, 0, 0], ["Sn", "3b", 0, 0, 0.5], ["Br", "18f", 0.0218, 0.4224, 0.7488]], "relaxed_in": "r²SCAN+U+rVV10 (U = 1.7 eV on Mn)", "starting_structure": "a calculated one from the Alexandria database"}, "ground_state": {"method": "r²SCAN+U+rVV10", "program": "dft", "energy_above_hull_meV_per_atom": 45}, "notes_on_the_results": {"notes": ["By their coarse meshes of k-points, the list's energies can be several meV off.", "Spins are opposed in 1/3 of the Mn–Mn pairs at 7.61 Å and in 2/3 at 7.82 Å. The spins form alternating (101) layers, 6.4 Å apart. With its spins parallel, the net moment is 5.00 μB per formula unit, which counts the spin outside the spheres too.", "This is the lowest state found from four collinear starts. The list's distances and energies, per Mn, are from rougher runs with fewer k-points, on the structure relaxed from parallel spins. With the full k-points, and relaxed only where that promised a gain, this state lies 4.0 meV per Mn below parallel spins. Relaxing this order promised next to no gain, so its structure is the one to which the parallel start relaxed."]}}